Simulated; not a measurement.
{"material": "amorphous SiO₂/largely crystalline HfO₂ with an oxide layer of 50% Al and 50% Y", "family": "dipole layers between amorphous silica and largely crystalline hafnia", "design": {"dopant": "Y", "codopant": "Al", "share": 50}, "added_cations_1e14_per_cm2": {"Al": 3.63, "Y": 3.63}, "method": "Learned potentials made this structure. NEP89 quenched the two films, and PET-MAD relaxed them, and then, with every mass set to 25 u, melted the middle of the stack at 5000 K, held it at 3200 K for 4.5 ps, cooled it to 1400 K in 9 ps and then to 100 K, and relaxed it. r²SCAN at 500 eV (PAW, Γ point, dipole correction) then relaxed it for up to 12 steps, towards 0.12 eV/Å. Atoms tagged 0 stayed where the potentials put them, and those tagged 2 moved as one body. The undoped stacks' and crystalline oxides' values were calculated beforehand in the DFT code, with the same PAW files. A threshold shift is the vacuum step of a blank, which is the same stack with a layer of HfO₂, less this stack's.", "check_against_measurements": "This method missed its check: for six elements, differences between mean shifts were 0.32 V off, where 0.25 was allowed and predicting no change gives 0.44. That supports a large change's direction, and not its size. The other quantities are unchecked. Measured with Al alone, in other stacks: +40 mV for each 10¹⁴/cm² (Suarez-Segovia et al., IEEE Electron Device Letters), and +0.12 V for 0.56 nm of its oxide (Zheng et al., IEEE Transactions on Electron Devices, 2022). Measured with Y alone, in other stacks: −0.14 V for 0.1 nm of its oxide, and −0.22 V for 0.7 nm (Zheng et al., IEEE Transactions on Electron Devices, 2022).", "limits": "There is no silicon channel, gate metal or fixed charge, and the layer was put at the interface by hand. The potentials have no explicit long-range electrostatics. PET-MAD's energies favour large dipoles more than r²SCAN's do, so it probably exaggerates differences between layers. The slab's free faces can set its gap. The melt's height is fixed by an assumed volume for each oxide, which the added thickness mostly repeats.", "note": "This is one small glass. Its step scatters from glass to glass by 0.6 to 1.2 V, depending on the layer, so only the mean of many is a prediction. A state's shares are as the DFT code divides it among the atoms, and another division would give other shares.", "zero_of_the_shifts": "The blank only adds HfO₂ to HfO₂, which should shift nothing, yet its vacuum step lies 0.26 ± 0.05 V from that of the stack with no layer, for an unknown cause. So the zero of these shifts is unsure by about that much, and those from the blank were mostly more negative than the measured ones. This layer's mean shift is negative from the blank and positive from the stack with no layer, so the calculation doesn't show which way it moves a threshold.", "threshold_shift_of_all_cells_V": {"mean": -0.181, "standard_error": 0.07, "cells": 128, "mean_from_the_stack_with_no_layer": 0.084}, "r2SCAN": {"vacuum_step_hafnia_less_silica_eV": -1.718, "slab_gap_eV": 3.439, "highest_filled_state_shares": {"O": 0.94, "Si": 0.02, "Hf": 0.03, "Al": 0.0, "Y": 0.01}, "lowest_empty_state_shares": {"O": 0.41, "Si": 0.0, "Hf": 0.59, "Al": 0.0, "Y": 0.0}, "threshold_shift_V": 0.33, "largest_force_left_eV_per_angstrom": 0.245, "dopants": {"Al": {"effective_coordination_number": 3.85, "oxygen_bond_angstrom": 1.752, "share_of_its_oxygens_on_Si": 0.46, "share_of_its_oxygens_on_Hf": 0.31}, "Y": {"effective_coordination_number": 5.34, "oxygen_bond_angstrom": 2.274, "share_of_its_oxygens_on_Si": 0.5, "share_of_its_oxygens_on_Hf": 0.5}}, "Si_O_Si_bridges": 41, "oxygens_on_one_Si": 13, "O_O_bonds": 0}, "structure_from_the_learned_potentials": {"cell_angstrom": [10.5, 10.5, 29.0], "elements": "O O O Si O O Si Si O O O O O O Si O O Si Si O O O Si O O Si Si Si Si O O O Si Si O O O O O O O O O Si O Si O O O O O O Si Si Si O Si O Si O Si O O Si O Si Si O O O O O O O Hf O O O Hf O O O Hf O O O O Hf Hf Hf O Hf Hf Hf O Hf Hf O Hf O Hf Hf O O O Hf Hf O O O O O Hf O O O Hf O O O Hf Hf O Hf O Hf Hf O O O O O O O O O Hf O O O O O O O Al O O O O O Y Al O Al O Al O O Y O O O Y Y", "tags": "00101011101100111000011000001111010101111000110011001100011111110000110021212221121112122211212111211121221221111212221222212111111222112222121211111111111111111111", "positions_angstrom": [[1.993, 1.491, 9.076], [4.124, 2.274, 7.679], [2.621, 9.991, 12.056], [9.264, 4.665, 6.154], [8.932, 10.079, 10.925], [5.684, 2.677, 5.647], [5.66, 10.318, 9.519], [3.633, 3.588, 11.528], [0.125, 0.215, 12.881], [8.797, 4.752, 7.709], [5.601, 8.378, 12.701], [0.613, 5.862, 9.978], [2.145, 7.383, 8.139], [10.11, 0.345, 8.831], [6.352, 4.855, 11.035], [1.675, 1.609, 14.568], [3.364, 3.622, 9.926], [0.971, 0.713, 8.068], [4.201, 2.12, 6.073], [4.209, 0.537, 5.711], [8.827, 8.846, 6.164], [3.186, 2.112, 11.994], [8.512, 0.181, 9.47], [0.707, 1.694, 6.786], [6.186, 9.282, 6.144], [2.077, 8.446, 6.906], [9.853, 7.606, 6.474], [4.667, 9.713, 6.532], [3.842, 0.629, 12.012], [3.834, 8.012, 10.745], [7.71, 4.417, 11.975], [6.706, 4.623, 9.47], [0.854, 7.152, 9.104], [8.856, 3.147, 11.537], [7.365, 2.613, 7.778], [5.223, 3.898, 11.636], [4.688, 10.034, 8.12], [6.149, 8.848, 10.074], [1.783, 9.42, 14.714], [1.192, 8.417, 10.208], [4.726, 0.533, 13.373], [10.065, 7.369, 8.1], [2.804, 2.816, 5.5], [7.881, 3.848, 8.696], [4.587, 0.402, 10.605], [5.051, 1.545, 14.643], [1.689, 9.894, 7.511], [1.978, 3.761, 7.777], [8.731, 3.127, 9.905], [5.948, 6.395, 11.096], [3.549, 8.567, 6.231], [7.71, 10.076, 8.167], [5.648, 7.561, 14.142], [2.387, 8.497, 11.308], [2.926, 2.761, 8.646], [8.186, 3.61, 5.481], [1.425, 3.113, 6.392], [6.964, 0.833, 9.865], [9.033, 0.208, 12.455], [8.294, 9.95, 13.629], [5.406, 7.922, 11.167], [8.471, 1.752, 12.233], [4.512, 3.01, 14.328], [1.298, 0.213, 13.974], [9.304, 6.249, 5.738], [7.235, 2.443, 6.156], [7.643, 9.903, 6.557], [7.726, 0.898, 5.865], [2.016, 7.356, 12.396], [2.83, 4.776, 12.325], [0.268, 4.088, 5.821], [0.856, 7.983, 5.923], [8.114, 4.756, 23.466], [9.117, 8.309, 19.879], [1.57, 3.004, 23.09], [6.169, 6.534, 17.928], [8.112, 1.257, 23.462], [0.098, 10.005, 21.705], [9.485, 8.254, 21.991], [3.854, 1.221, 19.857], [1.251, 6.55, 17.759], [0.096, 3.006, 21.703], [5.128, 8.359, 18.174], [7.827, 3.933, 14.975], [9.398, 3.38, 18.723], [2.821, 10.012, 21.507], [3.957, 8.214, 19.9], [1.571, 10.005, 23.092], [1.571, 6.503, 23.086], [6.821, 6.504, 23.094], [1.604, 6.005, 14.494], [2.493, 2.986, 19.413], [4.237, 8.256, 21.988], [2.314, 10.052, 19.445], [2.865, 8.257, 23.458], [7.748, 9.967, 19.311], [7.587, 6.614, 19.433], [6.545, 8.364, 19.682], [6.817, 3.004, 23.091], [3.9, 2.9, 17.977], [7.622, 2.875, 19.394], [0.121, 4.789, 17.923], [0.422, 1.256, 23.518], [10.41, 7.668, 16.018], [2.865, 4.754, 23.457], [9.484, 1.255, 21.991], [10.338, 1.407, 18.064], [5.674, 8.258, 23.519], [5.347, 3.004, 21.7], [8.729, 9.375, 17.626], [9.103, 1.074, 19.713], [3.945, 4.905, 16.414], [4.94, 1.107, 18.052], [2.823, 6.506, 21.502], [4.038, 4.926, 19.65], [5.349, 6.506, 21.704], [4.232, 1.254, 21.991], [0.424, 4.757, 23.516], [10.389, 4.705, 16.036], [8.072, 10.005, 21.507], [6.82, 10.005, 23.091], [9.483, 4.755, 21.991], [8.115, 8.255, 23.464], [5.128, 4.721, 17.866], [0.424, 8.252, 23.517], [2.592, 6.594, 19.336], [10.313, 8.149, 18.096], [6.564, 6.271, 13.921], [1.454, 4.751, 19.573], [1.308, 1.349, 19.673], [6.945, 4.712, 19.676], [8.071, 6.505, 21.508], [0.099, 6.504, 21.697], [5.672, 4.755, 23.515], [6.507, 1.206, 19.495], [1.246, 2.885, 17.621], [4.236, 4.754, 21.986], [5.671, 1.254, 23.517], [2.818, 3.0, 21.504], [2.863, 1.256, 23.466], [8.807, 1.526, 16.706], [8.069, 3.008, 21.507], [1.348, 8.245, 19.61], [5.351, 10.006, 21.698], [2.951, 6.202, 13.38], [3.6, 7.215, 17.625], [9.207, 6.248, 18.36], [0.784, 10.072, 17.909], [6.028, 8.48, 15.409], [4.069, 7.076, 14.353], [2.879, 3.067, 15.781], [10.399, 6.152, 15.091], [6.281, 10.036, 17.665], [7.857, 5.158, 13.817], [9.422, 5.981, 13.637], [7.567, 2.63, 16.009], [4.273, 1.187, 16.057], [6.534, 3.075, 17.508], [7.666, 9.922, 15.677], [6.619, 1.374, 15.127], [10.273, 3.622, 12.009], [3.704, 9.96, 17.988], [2.3, 7.676, 15.88], [0.51, 5.557, 12.055]]}, "structure_after_r2SCAN": {"cell_angstrom": [10.5, 10.5, 29.0], "elements": "O O O Si O O Si Si O O O O O O Si O O Si Si O O O Si O O Si Si Si Si O O O Si Si O O O O O O O O O Si O Si O O O O O O Si Si Si O Si O Si O Si O O Si O Si Si O O O O O O O Hf O O O Hf O O O Hf O O O O Hf Hf Hf O Hf Hf Hf O Hf Hf O Hf O Hf Hf O O O Hf Hf O O O O O Hf O O O Hf O O O Hf Hf O Hf O Hf Hf O O O O O O O O O Hf O O O O O O O Al O O O O O Y Al O Al O Al O O Y O O O Y Y", "tags": "00101011101100111000011000001111010101111000110011001100011111110000110021212221121112122211212111211121221221111212221222212111111222112222121211111111111111111111", "positions_angstrom": [[1.993, 1.491, 9.076], [4.124, 2.274, 7.679], [2.506, 10.016, 12.058], [9.264, 4.665, 6.154], [8.809, 9.938, 10.82], [5.684, 2.677, 5.647], [5.639, 10.328, 9.506], [3.59, 3.614, 11.49], [0.061, 0.204, 12.547], [8.797, 4.752, 7.709], [5.64, 8.25, 12.78], [0.588, 5.895, 10.013], [2.145, 7.383, 8.139], [10.11, 0.345, 8.831], [6.313, 4.849, 11.002], [1.873, 1.337, 14.12], [3.355, 3.67, 9.892], [0.971, 0.713, 8.068], [4.201, 2.12, 6.073], [4.209, 0.537, 5.711], [8.827, 8.846, 6.164], [3.17, 2.121, 11.899], [8.491, 0.198, 9.432], [0.707, 1.694, 6.786], [6.186, 9.282, 6.144], [2.077, 8.446, 6.906], [9.853, 7.606, 6.474], [4.667, 9.713, 6.532], [3.798, 0.651, 11.904], [3.844, 8.087, 10.817], [7.643, 4.326, 11.928], [6.691, 4.613, 9.448], [0.854, 7.152, 9.104], [8.804, 3.066, 11.507], [7.365, 2.613, 7.778], [5.169, 3.929, 11.619], [4.688, 10.034, 8.12], [6.136, 8.889, 10.139], [1.46, 9.222, 14.378], [1.188, 8.454, 10.158], [4.755, 0.389, 13.157], [10.065, 7.369, 8.1], [2.804, 2.816, 5.5], [7.881, 3.848, 8.696], [4.463, 0.389, 10.486], [5.077, 1.304, 14.485], [1.689, 9.894, 7.511], [1.978, 3.761, 7.777], [8.742, 3.106, 9.875], [5.94, 6.4, 11.036], [3.549, 8.567, 6.231], [7.71, 10.076, 8.167], [5.529, 7.313, 14.14], [2.345, 8.456, 11.281], [2.926, 2.761, 8.646], [8.186, 3.61, 5.481], [1.425, 3.113, 6.392], [6.919, 0.862, 9.829], [8.964, 0.107, 12.313], [8.321, 9.77, 13.489], [5.42, 7.924, 11.21], [8.366, 1.646, 12.127], [4.578, 2.794, 14.286], [1.346, 0.007, 13.478], [9.304, 6.249, 5.738], [7.235, 2.443, 6.156], [7.643, 9.903, 6.557], [7.726, 0.898, 5.865], [1.952, 7.296, 12.307], [2.757, 4.734, 12.33], [0.268, 4.088, 5.821], [0.856, 7.983, 5.923], [7.948, 4.286, 23.186], [8.894, 7.828, 19.622], [1.403, 2.533, 22.81], [6.042, 6.011, 17.6], [7.945, 0.787, 23.181], [-0.068, 9.534, 21.424], [9.318, 7.784, 21.711], [3.721, 0.709, 19.57], [1.075, 6.147, 17.541], [-0.07, 2.536, 21.422], [5.134, 7.909, 17.599], [7.745, 3.7, 14.89], [9.291, 2.913, 18.464], [2.655, 9.541, 21.226], [3.797, 7.812, 19.602], [1.404, 9.534, 22.812], [1.404, 6.033, 22.805], [6.655, 6.034, 22.813], [1.402, 6.01, 14.384], [2.31, 2.427, 19.125], [4.07, 7.786, 21.708], [2.353, 9.473, 19.144], [2.698, 7.786, 23.178], [7.581, 9.57, 19.113], [7.404, 6.128, 19.154], [6.391, 7.909, 19.235], [6.651, 2.533, 22.81], [3.786, 2.434, 17.759], [7.522, 2.43, 19.135], [0.019, 4.3, 17.667], [0.255, 0.785, 23.238], [10.084, 7.403, 15.94], [2.698, 4.283, 23.176], [9.318, 0.784, 21.71], [10.236, 0.746, 17.819], [5.507, 7.788, 23.238], [5.18, 2.533, 21.42], [8.902, 9.344, 17.552], [8.979, 0.653, 19.489], [3.695, 4.537, 16.317], [4.887, 0.686, 17.794], [2.657, 6.036, 21.222], [3.945, 4.537, 19.395], [5.182, 6.036, 21.424], [4.065, 0.783, 21.71], [0.257, 4.287, 23.236], [10.381, 4.338, 15.769], [7.906, 9.534, 21.227], [6.653, 9.534, 22.81], [9.316, 4.285, 21.711], [7.948, 7.784, 23.184], [4.996, 4.225, 17.636], [0.257, 7.782, 23.236], [2.521, 6.153, 19.021], [10.182, 7.682, 18.011], [6.344, 5.972, 13.862], [1.378, 4.242, 19.244], [1.181, 0.748, 19.374], [6.783, 4.239, 19.422], [7.905, 6.034, 21.228], [-0.068, 6.034, 21.416], [5.506, 4.284, 23.235], [6.373, 0.785, 19.327], [1.104, 2.32, 17.34], [4.069, 4.284, 21.706], [5.504, 0.784, 23.236], [2.651, 2.53, 21.223], [2.697, 0.786, 23.186], [8.814, 1.182, 16.378], [7.902, 2.538, 21.226], [1.202, 7.766, 19.448], [5.184, 9.535, 21.417], [2.805, 6.157, 13.373], [3.424, 6.936, 17.312], [9.071, 5.754, 18.156], [0.948, 9.449, 17.522], [5.99, 8.096, 15.492], [3.926, 7.019, 14.33], [2.768, 2.694, 15.558], [10.251, 5.898, 15.029], [6.323, 9.719, 17.393], [7.717, 4.951, 13.764], [9.232, 5.842, 13.6], [7.54, 2.301, 15.797], [4.247, 0.795, 15.805], [6.436, 2.579, 17.274], [7.779, 9.65, 15.535], [6.635, 1.044, 14.913], [10.196, 3.543, 12.049], [3.721, 9.517, 17.623], [1.966, 7.77, 15.816], [0.381, 5.5, 12.068]]}, "run_times": ["melt and quench of 2 cells with the learned potential PET-MAD, 64 runs (164 atoms): 1,967 to 5,320 s each on 4 vCPUs (AMD EPYC, Intel Xeon).", "r²SCAN relaxation, 128 runs (164 atoms): 101 to 835 s each on 16 vCPUs (AMD EPYC, Intel Xeon).", "HSE06 single point, 4 runs (164 atoms): 487 to 615 s each on 16 vCPUs (AMD EPYC)."]}